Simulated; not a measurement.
{"formula": "YPd3", "space_group": "Pm-3m", "property": "relaxed structure and ground state", "method": {"name": "RPBE", "program": "dft", "in_general": "The crystal is relaxed with density functional theory in a plane-wave PAW code, using RPBE, a GGA functional, with spin. DFT starts from a learned potential's guess (PET-MAD or PET-OMat) where that lies near the starting structure, and from the starting structure too where the guess goes far. A few collinear magnetic orders are tried wherever a moment survives, and the relaxation keeps the starting symmetry unless such an order lowers it. All this is at 0 K, for perfectly ordered crystals, without zero-point energy, spin–orbit coupling, a Hubbard U or long-range dispersion forces."}, "structure": {"cell": {"a": 4.17}, "sites": [["Y", "1a", 0, 0, 0], ["Pd", "3c", 0, 0.5, 0.5]], "relaxed_in": "RPBE", "starting_structure": "a measured one from the Crystallography Open Database", "before_relaxation": {"space_group": "Pm-3m", "cell": {"a": 4.068}, "sites": [["Y", "1a", 0, 0, 0], ["Pd", "3c", 0, 0.5, 0.5]]}}, "values": {"volume_Å3_per_atom": 18.12, "density_g_per_cm3": 9.35, "formation_energy_eV_per_atom": -0.847, "band_gap_eV": 0.0, "magnetic_order": "none"}, "measured": ["Measured at an unlisted temperature: a = 4.068 Å (Loebich and Raub, Journal of the Less-Common Metals 30, 47, 1973; COD 1522384). The relaxed volume is 7.7% larger."], "notes_on_the_results": {"notes": ["Relaxed YPd₃: space group Pm-3m, 4 atoms in the primitive cell, 18.12 Å³ per atom, 9.35 g/cm³", "Neighbours: Y has 12 Pd at 2.95 Å [cuboctahedron]. Pd has 4 Y at 2.95 Å and 8 Pd at 2.95 Å [cuboctahedron].", "Formation energy: −0.847 eV per atom, from hcp Y (space group P6_3/mmc) and fcc Pd (space group Fm-3m, ferromagnetic in RPBE, unlike the real metal).", "Magnetism: no moments. No lower state came from starting with parallel spins.", "Band gap (RPBE): none, so it is a metal. The density of states at the Fermi level, averaged over about 0.1 eV, is 0.39 per eV per atom."]}, "run_times": {"this_calculation": ["RPBE single point, 4 runs (4 atoms): from 3 s (500 k-points, light settings) to 5 s (128 k-points, spin-polarised) on 4 vCPUs (AMD EPYC), summing to 15 s.", "RPBE relaxation, 2 runs (4 atoms): 6 s (9×9×9 k-mesh, 6 steps) and 8 s (2,916 k-points, 4 steps) on 4 vCPUs (AMD EPYC).", "RPBE single point with band energies (4 atoms, 686 k-points, bands at 118 k-points): 5 s on 4 vCPUs (AMD EPYC).", "Together these used 2.3 vCPU-minutes."]}}